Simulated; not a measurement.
{"formula": "DyMn2O5", "space_group": "Pbam", "property": "electronic permittivity and Born charges", "method": {"name": "HSE06 perturbation theory, with the ions held, on the structure from r²SCAN+U (U = 1.7 eV on Mn), in its magnetic order and averaged over that order's domains", "program": "our DFT code", "known_error": "In our tests of HSE06 on 15 magnetic insulators, beside four in which it gave no value or didn't finish, the electronic permittivity was typically 6% from the measured one, and no crystal's mean error was much over 10%, except in two compounds of Eu, whose values were 20 and 51% too high, but no tested crystal had 4f in the core."}, "notes": ["The indices and the reflectance, at normal incidence, hold well below the gap and above the vibrations, and the polarisability is by Clausius and Mossotti's relation. A single permittivity is a mean over directions, and the single index and the reflectance follow from the mean electronic permittivity. The principal indices are listed lowest first, and the birefringence is their spread.", "Tensors have x along a and y in the plane of a and b, and a Born tensor is that of the atom at its site's listed position, with a row for each direction of the field. An element's sites are numbered in the structure's order.", "The structure's stability wasn't tested in HSE06.", "The remaining notes are on the crystal's structure and ground state.", "Dy is calculated as trivalent, with its 4f electrons held in the core, so their moment and levels are left out. Its PAW file is pslibrary's, regenerated with an added f projector that was set by agreement with VASP.", "In our tests on oxides, the gap in r²SCAN with a U missed measured ones by 0.5 eV on average, and was about as often too wide as too narrow.", "r²SCAN+U can choose the wrong magnetic order, or give one to a crystal that really has none."], "values": {"electronic_permittivity": 5.29, "refractive_index": 2.3, "principal_refractive_indices": [2.109, 2.363, 2.415], "birefringence": 0.305, "reflectance_below_the_gap": 0.155, "electronic_polarisability_Å3_per_formula_unit": 12.3, "electronic_permittivity_tensor": [[4.45, 0, 0], [0, 5.58, 0], [0, 0, 5.83]], "born_charges_e": [{"site": "Dy", "mean": 4.01, "tensor": [[4.22, 0.55, 0], [0.29, 3.85, 0], [0, 0, 3.97]]}, {"site": "Mn1", "mean": 4.14, "tensor": [[2.47, -0.45, 0], [-0.61, 4.12, 0], [0, 0, 5.85]]}, {"site": "Mn2", "mean": 3.26, "tensor": [[2.47, 0.08, 0], [0.35, 4.1, 0], [0, 0, 3.22]]}, {"site": "O1", "mean": -2.35, "tensor": [[-1.6, -0.09, 0], [-0.15, -2.83, 0], [0, 0, -2.61]]}, {"site": "O2", "mean": -2.41, "tensor": [[-1.82, -0.18, 0], [-0.09, -2.04, 0], [0, 0, -3.35]]}, {"site": "O3", "mean": -2.16, "tensor": [[-2.21, -0.65, 0], [-0.7, -1.23, 0], [0, 0, -3.04]]}, {"site": "O4", "mean": -2.25, "tensor": [[-1.77, 0.37, 0.1], [0.38, -2.98, 0.61], [0.26, 0.49, -2.01]]}]}, "structure": {"cell": {"a": 7.243, "b": 8.485, "c": 5.684}, "sites": [["Dy", "4g", 0.1369, 0.3287, 0], ["Mn", "4e", 0, 0, 0.2546], ["Mn", "4h", 0.0869, 0.6509, 0.5], ["O", "4f", 0, 0.5, 0.271], ["O", "4g", 0.163, 0.056, 0], ["O", "4h", 0.1513, 0.0676, 0.5], ["O", "8i", 0.1055, 0.7939, 0.2423]], "relaxed_in": "r²SCAN+U (U = 1.7 eV on Mn)", "starting_structure": "a calculated one from the Materials Project"}, "ground_state": {"method": "r²SCAN+U", "program": "our DFT code", "energy_above_hull_meV_per_atom": 0, "magnetic_order_without_4f_moments": "antiferromagnetic"}, "run_times": {"this_property": ["Our DFT code, HSE06 single point (64 atoms, 8 k-points, spin-polarised): 35 min on 16 vCPUs (Intel Xeon).", "Our DFT code, HSE06 DFPT permittivity and Born charges with their ground state (64 atoms, 8 k-points, spin-polarised): 98 min on 32 vCPUs (Intel Xeon).", "Together these used 62 vCPU-hours."]}}